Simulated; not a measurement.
{"material": "ScNi₂Ga on CdTe(110)", "family": "metallic compounds on III–V and II–VI semiconductors", "design": {"semiconductor": "CdTe", "face": "(110)", "contact": "ScNi2Ga"}, "name": "ScNi₂Ga on CdTe(110)", "semiconductor": "CdTe", "semiconductor_face": "(110)", "contact": "ScNi2Ga", "contact_structure": "relaxed from COD 1523490", "contact_space_group": "Fm-3m", "spin": "none, so any magnetic order is left out", "terminating_element": null, "segregated_element": null, "method": "Periodic cells of alternating semiconductor and contact, each with two interfaces and its own orientation of the contact, which takes the strain. The learned potential PET-MAD chose each cell's endings and arrangement. Our DFT code then relaxed all but the semiconductor's middle in r²SCAN (PAW, 480 eV). A barrier joins r²SCAN's Fermi level to the bulk's HSE06 band edges through the electrostatic potential in that middle, with spin–orbit coupling in the valence edge. It and the interface energy are means of the cell's two interfaces. The interface energy is against the bulk semiconductor and the strained contact, whose strain energy is the learned potential's, at the chemical potentials given, and against the pure element for any added atoms. A relaxation has settled once its forces are under 0.12 eV/Å and the next step promises under 0.03 eV, or once they are under 0.35 eV/Å and two steps have gained under 0.03 eV.", "check_against_measurements": {"summary": "This method failed its comparison with measurements on such contacts. Against 47 published barriers of cleanly laid contacts on III–V crystals, nearly all pure metals and two on an antimony-covered face, it was 0.30 eV off (root mean square), and 0.19 eV too low on average. The difference between two contacts on one crystal was 0.22 eV off, which is worse than the 0.17 eV of predicting none, though the difference between two semiconductors under one metal did beat that. These compounds, the ordered alloys and interface energies are unchecked. So these values are this method's, and aren't known to be a real contact's.", "properties": {}}, "notes": ["with one cell, the barrier is that of the arrangement found, and another search could give a different one", "every interface is clean and at 0 K; the search lets the outer 3 to 4 Å of each crystal mix, which for a reactive metal can take up most or all of the contact, as that may be only 11 Å thick", "the search is short and can miss the lowest arrangement, and the barriers have no image lowering or band bending", "the k-mesh is shifted to leave out the zone's centre, so states at a band's very edge aren't sampled; a negative barrier means that the Fermi level lies in the band, and its size is rough", "VASP supplied the band edges' small steps from the k-mesh to the true extrema, and the spin–orbit shift", "the comparison with measurements above has no II–VI crystal; in a separate one, electron barriers on ZnS, ZnTe and CdTe were nearly 0.4 eV too low"], "caution": "Some of these results are doubtful; see the notes after them.", "electron_barrier_eV": -0.32, "hole_barrier_eV": 1.56, "hse06_band_gap_eV": 1.24, "interface_energy_J_per_m2": 0.16, "values_are": "means over the cells", "cells_without_a_result": 0, "barrier_standard_error_eV": 0.14, "barrier_standard_error_is": "from the 0.14 eV by which such a contact's cells usually scatter", "chemical_potentials_against_the_elements_eV": {"Cd": -0.57, "Te": -0.57, "Sc": -0.76, "Ni": -0.38, "Ga": -0.76}, "cells": [{"contact_face": "(110)", "contact_strains_percent": [-5.1, -5.1], "area_angstrom2": 91.3, "formula": "Cd30Ga23Ni48Sc26Te33", "electron_barrier_eV": -0.32, "hole_barrier_eV": 1.56, "interface_energy_J_per_m2": 0.16, "rough_electron_barriers_at_the_semiconductors_upper_and_lower_faces_from_the_field_in_its_middle_eV": [-0.43, -0.2], "k_mesh": [4, 2, 1], "largest_force_eV_per_angstrom": 0.062, "relaxation_settled": true, "thickest_mixed_layer_angstrom": 0.6, "contact_atoms": 97, "contact_atoms_over_3.6_angstrom_from_the_semiconductors": 66, "structure_from_the_learned_potential": {"lattice_angstrom": [[4.639, 6.561, 0.0], [-9.278, 6.561, 0.0], [-1.636, 3.597, 38.85]], "species": ["Ga", "Ga", "Ga", "Ga", "Ni", "Sc", "Ni", "Ni", "Sc", "Sc", "Ni", "Sc", "Ni", "Ni", "Ni", "Ni", "Ni", "Ni", "Ga", "Ni", "Ni", "Ni", "Ga", "Ni", "Ga", "Ni", "Sc", "Ni", "Sc", "Sc", "Sc", "Ga", "Te", "Cd", "Sc", "Te", "Te", "Te", "Te", "Te", "Cd", "Cd", "Cd", "Te", "Te", "Te", "Cd", "Cd", "Cd", "Te", "Te", "Te", "Cd", "Cd", "Cd", "Te", "Te", "Te", "Cd", "Cd", "Cd", "Te", "Te", "Te", "Cd", "Cd", "Cd", "Te", "Te", "Te", "Cd", "Cd", "Cd", "Te", "Te", "Te", "Cd", "Cd", "Cd", "Te", "Te", "Te", "Cd", "Cd", "Cd", "Cd", "Cd", "Cd", "Te", "Te", "Te", "Te", "Te", "Sc", "Cd", "Cd", "Te", "Sc", "Sc", "Sc", "Sc", "Ni", "Ga", "Ni", "Ni", "Ni", "Ni", "Ni", "Ga", "Ga", "Ni", "Ni", "Ni", "Ni", "Ni", "Sc", "Sc", "Ni", "Ni", "Ni", "Sc", "Sc", "Ni", "Ni", "Ga", "Ga", "Ga", "Ga", "Ni", "Ni", "Ni", "Ni", "Sc", "Sc", "Sc", "Sc", "Ga", "Ga", "Ga", "Ga", "Ni", "Ni", "Ni", "Ni", "Ni", "Ni", "Ni", "Ni", "Sc", "Sc", "Sc", "Sc", "Ga", "Ga", "Ga", "Ga", "Ni", "Ni", "Ni", "Ni"], "cartesian_positions_angstrom": [[-4.056, 10.488, -16.088], [-6.268, 7.294, -16.136], [-1.674, 3.94, -16.202], [0.673, 7.332, -16.206], [-3.883, 7.968, -16.154], [0.906, 2.543, -16.163], [-1.568, 1.415, -16.055], [-1.727, 6.494, -15.977], [2.848, 5.376, -15.978], [-1.451, 9.209, -15.963], [-8.734, 6.462, -15.773], [-4.144, 5.274, -15.915], [0.293, 5.073, -15.448], [-6.826, 5.159, -15.171], [-3.309, 2.723, -14.964], [-5.654, 9.231, -14.876], [-0.714, 2.942, -14.173], [-5.272, 6.765, -13.992], [-2.944, 7.477, -14.059], [-3.262, 9.832, -13.895], [-7.563, 7.854, -13.948], [1.613, 6.542, -13.866], [1.709, 3.909, -13.827], [-0.455, 7.81, -13.944], [-0.703, 0.61, -13.782], [-5.26, 3.889, -13.746], [-1.108, 5.351, -13.42], [-5.278, 11.339, -13.57], [-7.262, 5.532, -12.733], [-3.085, 2.511, -12.599], [-5.448, 8.806, -12.446], [-1.683, 8.96, -12.276], [-4.119, 5.5, -12.1], [0.562, 2.252, -11.838], [1.993, 5.83, -11.587], [-4.736, 11.223, -10.973], [-0.487, 4.638, -10.708], [2.101, 8.125, -9.545], [-2.324, 8.403, -9.464], [-6.924, 8.144, -9.481], [-4.475, 6.531, -9.372], [-0.066, 0.169, -8.981], [-0.233, 6.687, -8.753], [-4.632, 4.94, -7.061], [-4.673, 11.443, -6.893], [-0.001, 4.747, -6.782], [-2.32, 9.84, -6.964], [-6.92, 9.712, -7.042], [-2.39, 3.215, -6.98], [-2.32, 8.201, -4.639], [-6.959, 8.201, -4.639], [-2.32, 1.64, -4.639], [-4.639, 6.561, -4.639], [-9.278, 6.561, -4.639], [0.0, 6.561, -4.639], [-4.639, 4.92, -2.32], [-4.639, 11.481, -2.32], [0.0, 4.92, -2.32], [-2.32, 9.841, -2.32], [-6.959, 9.841, -2.32], [-2.32, 3.28, -2.32], [-2.32, 8.201, 0.0], [-6.959, 8.201, 0.0], [-2.32, 1.64, 0.0], [-4.639, 6.561, 0.0], [-9.278, 6.561, 0.0], [0.0, 6.561, 0.0], [-4.639, 4.92, 2.32], [-4.639, 11.481, 2.32], [0.0, 4.92, 2.32], [-2.32, 9.841, 2.32], [-6.959, 9.841, 2.32], [-2.32, 3.28, 2.32], [-2.32, 8.201, 4.639], [-6.959, 8.201, 4.639], [-2.32, 1.64, 4.639], [-4.639, 6.561, 4.639], [-9.278, 6.561, 4.639], [0.0, 6.561, 4.639], [-4.589, 5.006, 7.117], [-4.655, 11.515, 6.951], [-0.028, 4.708, 6.804], [-2.278, 10.001, 6.79], [-6.897, 9.773, 6.976], [-2.418, 3.17, 7.005], [-0.21, 6.532, 8.85], [-9.196, 6.701, 9.127], [-4.511, 6.708, 9.391], [-2.27, 8.399, 9.142], [-6.888, 8.353, 9.478], [2.162, 8.048, 9.512], [-0.678, 4.801, 11.124], [-4.383, 11.502, 11.431], [2.055, 5.924, 11.701], [0.761, 2.435, 11.84], [-1.525, 8.745, 11.834], [-4.178, 6.326, 12.367], [-2.754, 2.668, 12.37], [-5.359, 9.137, 12.722], [-7.32, 6.391, 13.344], [-1.152, 6.186, 13.74], [1.494, 6.89, 13.823], [-0.798, 1.142, 13.836], [-0.829, 3.606, 14.007], [-5.626, 11.83, 13.806], [-3.54, 10.648, 14.192], [-3.062, 8.23, 13.902], [-0.207, 8.591, 13.984], [-5.867, 4.076, 14.064], [1.444, 4.485, 14.142], [-3.508, 4.382, 13.902], [-7.688, 8.694, 14.225], [-2.657, 2.344, 15.088], [-5.23, 9.045, 15.084], [-8.669, 6.47, 15.374], [-4.436, 6.557, 15.458], [-2.401, 9.24, 16.167], [-2.007, 6.828, 16.185], [-6.618, 5.256, 16.094], [0.202, 5.222, 16.088], [2.691, 6.302, 16.119], [-0.112, 2.561, 16.31], [-4.561, 3.653, 16.086], [2.31, 3.658, 16.261], [-4.564, 10.949, 16.346], [0.212, 7.676, 16.208], [-2.173, 4.498, 15.935], [-6.889, 7.726, 16.282], [-3.25, 10.047, 18.565], [1.321, 6.753, 18.298], [-5.613, 6.731, 18.17], [-0.748, 3.321, 18.87], [-1.126, 5.771, 18.311], [-5.56, 9.2, 18.274], [-3.122, 2.833, 18.194], [-7.976, 5.987, 18.237], [-1.003, 0.987, 18.634], [-5.63, 4.258, 18.347], [1.336, 4.345, 18.352], [-3.236, 7.61, 18.446], [-3.662, 5.41, 17.638], [1.314, 1.916, 18.532], [-0.927, 8.404, 18.284], [3.583, 5.144, 18.472], [-2.05, 6.694, 20.555], [-6.679, 9.993, 20.524], [-4.334, 3.415, 20.548], [-9.018, 6.645, 20.568], [0.303, 2.543, 20.966], [-4.412, 5.901, 20.484], [2.45, 5.961, 20.692], [-2.048, 9.181, 20.702], [-4.427, 10.826, 20.646], [0.215, 7.57, 20.282], [-6.694, 7.524, 20.379], [-2.057, 4.259, 20.804], [-2.182, 1.903, 20.601], [-6.799, 5.111, 20.486], [0.171, 5.098, 20.464], [-4.442, 8.423, 20.566]]}, "structure_relaxed_in_r2scan": {"lattice_angstrom": [[4.639, 6.561, 0.0], [-9.278, 6.561, 0.0], [-1.638, 3.595, 38.865]], "species": ["Ga", "Ga", "Ga", "Ga", "Ni", "Sc", "Ni", "Ni", "Sc", "Sc", "Ni", "Sc", "Ni", "Ni", "Ni", "Ni", "Ni", "Ni", "Ga", "Ni", "Ni", "Ni", "Ga", "Ni", "Ga", "Ni", "Sc", "Ni", "Sc", "Sc", "Sc", "Ga", "Te", "Cd", "Sc", "Te", "Te", "Te", "Te", "Te", "Cd", "Cd", "Cd", "Te", "Te", "Te", "Cd", "Cd", "Cd", "Te", "Te", "Te", "Cd", "Cd", "Cd", "Te", "Te", "Te", "Cd", "Cd", "Cd", "Te", "Te", "Te", "Cd", "Cd", "Cd", "Te", "Te", "Te", "Cd", "Cd", "Cd", "Te", "Te", "Te", "Cd", "Cd", "Cd", "Te", "Te", "Te", "Cd", "Cd", "Cd", "Cd", "Cd", "Cd", "Te", "Te", "Te", "Te", "Te", "Sc", "Cd", "Cd", "Te", "Sc", "Sc", "Sc", "Sc", "Ni", "Ga", "Ni", "Ni", "Ni", "Ni", "Ni", "Ga", "Ga", "Ni", "Ni", "Ni", "Ni", "Ni", "Sc", "Sc", "Ni", "Ni", "Ni", "Sc", "Sc", "Ni", "Ni", "Ga", "Ga", "Ga", "Ga", "Ni", "Ni", "Ni", "Ni", "Sc", "Sc", "Sc", "Sc", "Ga", "Ga", "Ga", "Ga", "Ni", "Ni", "Ni", "Ni", "Ni", "Ni", "Ni", "Ni", "Sc", "Sc", "Sc", "Sc", "Ga", "Ga", "Ga", "Ga", "Ni", "Ni", "Ni", "Ni"], "cartesian_positions_angstrom": [[-4.029, 10.478, -16.115], [-6.253, 7.304, -16.13], [-1.674, 3.944, -16.215], [0.704, 7.31, -16.195], [-3.879, 7.989, -16.173], [0.893, 2.54, -16.158], [-1.556, 1.415, -16.089], [-1.7, 6.504, -15.978], [2.864, 5.341, -15.942], [-1.428, 9.186, -15.977], [-8.689, 6.425, -15.73], [-4.11, 5.283, -15.902], [0.287, 5.067, -15.401], [-6.733, 5.123, -15.236], [-3.319, 2.741, -14.988], [-5.635, 9.241, -14.864], [-0.776, 2.953, -14.185], [-5.251, 6.786, -13.983], [-2.945, 7.488, -14.09], [-3.302, 9.863, -13.929], [-7.535, 7.871, -13.971], [1.636, 6.52, -13.836], [1.714, 3.886, -13.826], [-0.418, 7.77, -13.956], [-0.709, 0.625, -13.812], [-5.229, 3.869, -13.775], [-1.158, 5.337, -13.398], [-5.331, 11.36, -13.502], [-7.358, 5.536, -12.846], [-3.065, 2.456, -12.628], [-5.43, 8.83, -12.427], [-1.71, 8.95, -12.375], [-4.213, 5.475, -12.084], [0.558, 2.245, -11.895], [2.021, 5.761, -11.599], [-4.679, 11.197, -10.927], [-0.494, 4.613, -10.692], [2.099, 8.141, -9.528], [-2.327, 8.41, -9.451], [-6.935, 8.18, -9.414], [-4.518, 6.562, -9.368], [-0.074, 0.189, -9.021], [-0.24, 6.693, -8.793], [-4.626, 4.946, -7.027], [-4.66, 11.472, -6.877], [-0.014, 4.767, -6.771], [-2.319, 9.844, -7.01], [-6.914, 9.755, -7.049], [-2.391, 3.214, -7.033], [-2.32, 8.201, -4.639], [-6.959, 8.201, -4.639], [-2.32, 1.64, -4.639], [-4.639, 6.561, -4.639], [-9.278, 6.561, -4.639], [0.0, 6.561, -4.639], [-4.639, 4.92, -2.32], [-4.639, 11.481, -2.32], [0.0, 4.92, -2.32], [-2.32, 9.841, -2.32], [-6.959, 9.841, -2.32], [-2.32, 3.28, -2.32], [-2.32, 8.201, 0.0], [-6.959, 8.201, 0.0], [-2.32, 1.64, 0.0], [-4.639, 6.561, 0.0], [-9.278, 6.561, 0.0], [0.0, 6.561, 0.0], [-4.639, 4.92, 2.32], [-4.639, 11.481, 2.32], [0.0, 4.92, 2.32], [-2.32, 9.841, 2.32], [-6.959, 9.841, 2.32], [-2.32, 3.28, 2.32], [-2.32, 8.201, 4.639], [-6.959, 8.201, 4.639], [-2.32, 1.64, 4.639], [-4.639, 6.561, 4.639], [-9.278, 6.561, 4.639], [0.0, 6.561, 4.639], [-4.591, 5.015, 7.07], [-4.668, 11.517, 6.928], [-0.031, 4.739, 6.788], [-2.285, 10.006, 6.832], [-6.912, 9.777, 7.0], [-2.417, 3.193, 7.022], [-0.192, 6.55, 8.876], [-9.261, 6.689, 9.167], [-4.563, 6.7, 9.408], [-2.282, 8.385, 9.145], [-6.952, 8.327, 9.42], [2.146, 8.108, 9.485], [-0.648, 4.818, 11.114], [-4.353, 11.436, 11.386], [2.118, 5.933, 11.698], [0.771, 2.477, 11.92], [-1.566, 8.778, 11.856], [-4.24, 6.371, 12.339], [-2.753, 2.661, 12.404], [-5.395, 9.165, 12.811], [-7.36, 6.379, 13.347], [-1.129, 6.178, 13.736], [1.508, 6.882, 13.809], [-0.805, 1.176, 13.85], [-0.828, 3.621, 14.04], [-5.585, 11.878, 13.749], [-3.547, 10.624, 14.19], [-3.04, 8.204, 13.942], [-0.206, 8.587, 13.977], [-5.848, 4.087, 14.077], [1.495, 4.478, 14.132], [-3.493, 4.425, 13.888], [-7.67, 8.701, 14.281], [-2.669, 2.346, 15.086], [-5.185, 8.999, 15.158], [-8.673, 6.503, 15.381], [-4.45, 6.542, 15.437], [-2.391, 9.244, 16.183], [-2.006, 6.822, 16.151], [-6.647, 5.254, 16.088], [0.193, 5.251, 16.025], [2.68, 6.326, 16.084], [-0.109, 2.58, 16.32], [-4.552, 3.672, 16.072], [2.322, 3.673, 16.28], [-4.57, 10.964, 16.331], [0.21, 7.696, 16.223], [-2.172, 4.49, 15.926], [-6.885, 7.725, 16.309], [-3.228, 10.018, 18.623], [1.313, 6.737, 18.308], [-5.588, 6.701, 18.129], [-0.75, 3.29, 18.909], [-1.145, 5.728, 18.293], [-5.55, 9.192, 18.282], [-3.119, 2.844, 18.189], [-7.975, 5.972, 18.243], [-1.013, 0.971, 18.626], [-5.624, 4.243, 18.358], [1.324, 4.332, 18.357], [-3.239, 7.591, 18.456], [-3.662, 5.401, 17.617], [1.288, 1.918, 18.552], [-0.94, 8.383, 18.305], [3.558, 5.148, 18.426], [-2.034, 6.667, 20.558], [-6.659, 9.971, 20.557], [-4.292, 3.379, 20.622], [-9.005, 6.647, 20.571], [0.319, 2.549, 20.999], [-4.421, 5.885, 20.485], [2.442, 5.964, 20.688], [-2.027, 9.169, 20.746], [-4.421, 10.825, 20.664], [0.218, 7.562, 20.299], [-6.682, 7.523, 20.362], [-2.034, 4.249, 20.831], [-2.171, 1.904, 20.624], [-6.816, 5.12, 20.518], [0.167, 5.107, 20.438], [-4.436, 8.431, 20.574]]}}], "notes_on_the_results": {"notes": ["the chemical potentials given are in the middle of the range that the two crystals allow; the search could add or remove atoms at those, as if from a reservoir, and the interface energy includes what that gained; had the two crystals been their only source, with pure elements left over, the same cells would give about 0.6 J/m², or less if those elements reacted in turn", "at electron barriers under 0.12 eV the Fermi level is inside r²SCAN's own conduction band, whose electrons may hold the barrier up", "the calculated gap is 0.2 to 0.4 eV narrower than the measured one"]}, "run_times": ["structure search with the learned potential PET-MAD (160 atoms): 1,026 s on 16 vCPUs (AMD EPYC).", "r²SCAN relaxation in our DFT code (160 atoms): 255 s on 16 vCPUs (AMD EPYC).", "r²SCAN single point in our DFT code (160 atoms): 335 s on 60 vCPUs (AMD EPYC)."]}